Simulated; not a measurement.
{"formula": "Ca2NiN2", "space_group": "C2/m", "property": "Bader charges", "method": {"name": "r²SCAN, with Bader's analysis of the density", "program": "our DFT code", "known_error": "In our tests on over 100 crystals, our DFT code's and VASP's mean charges of an element differed by 0.01 e in the median, and by about 0.3 e at most, in perchlorates, where our DFT code's match a calculation with all the electrons."}, "notes": ["Sites are numbered by element in the order of the structure's list, and are given only where an element's atoms differ by 0.05 e or more.", "A Bader charge is not an oxidation state: in a salt it's usually smaller, and in an alloy it also counts how the atoms share the space.", "Our own script averages the atoms' charges, and gives any maximum of the density on a bond between two like atoms of a non-metal or metalloid to those atoms.", "Electrons between the atoms, as in an electride, count as an atom's unless the density has a maximum there."], "caution": "The crystal's structure or ground state is in some doubt; see the notes after the results.", "values": {"mean_charges_e": {"Ca": 1.42, "Ni": 0.36, "N": -1.6}, "charges_of_unlike_sites_e": {"N1": -1.71, "N2": -1.5}, "mean_basin_volumes_Å3": {"Ca": 13.3, "Ni": 16.7, "N": 16.0}}, "structure": {"cell": {"a": 10.711, "b": 4.919, "c": 6.774, "beta": 122.44}, "sites": [["Ca", "4i", 0.0448, 0, 0.2706], ["Ca", "4i", 0.3204, 0, 0.907], ["Ni", "4i", 0.3754, 0, 0.3728], ["N", "4i", 0.1872, 0, 0.1089], ["N", "4i", 0.4729, 0, 0.6933]], "relaxed_in": "r²SCAN", "starting_structure": "a calculated one from the Materials Project"}, "ground_state": {"method": "r²SCAN", "program": "our DFT code", "energy_above_hull_meV_per_atom": 121, "magnetic_order": "antiferromagnetic"}, "notes_on_the_results": {"notes": ["The remaining notes are on the crystal's structure and ground state.", "The crystal lies 121 meV per atom above another structure of this formula, a measured one (COD 7129000) in space group I4/mmm.", "Only some starts reach its moments, and DFT often gives such a metal moments that the real one lacks, so this one's may not be real.", "The ground state's bands, in r²SCAN, touch or overlap only slightly, and that functional can close a real gap."]}, "run_times": {"this_property": ["Our DFT code, r²SCAN single point with Bader charges (10 atoms, 600 k-points, spin-polarised): 2.2 min on 16 vCPUs (Intel Xeon)."]}}